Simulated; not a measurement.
{"material": "amorphous InGaZnO₄", "defect": "Al in place of In", "method": "These results are calculated by density functional theory, in the hybrid HSE06 unless a key names another functional. The film is modelled by 6 periodic cells, with no surface, which were chosen from 8 for a low energy and a wide gap. First the learned potential PET-MAD-S 1.6 quenched them from the melt at about 60 K/ps, with springs to keep hot anions from pairing. r²SCAN then aged each by keeping whichever of over 100 local disturbances lowered it, and r²SCAN+rVV10 relaxed it to zero stress. Plain r²SCAN then relaxed its atoms once more. Each site is a random In atom of a cell. The film only relaxes about the defect, and isn't melted or annealed with it, so an impurity that was there during growth may be bonded otherwise. Our plane-wave PAW DFT code relaxed each charge at fixed volume and spin, first in r²SCAN (500 eV) from distorted starts and from the neighbouring charges' structures, and then in HSE06 (450 eV) from the best of those, at the k-point (¼, ¼, ¼), with Γ too for the band edges. Spin–orbit coupling and zero-point motion are left out. Charged cells have Kumagai and Oba's correction, and vertical levels that of Gake et al., both in our own code, with the film's dielectric constants from perturbation theory in r²SCAN, at Γ in one to three of its cells.", "known_error": "In our tests, mostly on vacancies, H and main-group guests in oxides and nitrides, a site's thermodynamic level in HSE06 moved by 0.05 eV in VASP at the same structures (root mean square), by 0.2 in a cell four times as large, and by 0.2 with 60% more starts, which moved a mean of six sites by 0.1. Most hardly moved, and a few by 1 eV or more. Those starts moved HSE06's vertical levels by 0.4 eV, and formation energies in both HSE06 and r²SCAN by 0.2, apart from two sites in Si₃N₄. Where we compared them, HSE06's gaps of such cells lay from about 1.5 eV under measured ones (SiO₂ and AlN) to about 1 over (Nb₂O₅), so whether a level near an edge is in a real film's gap isn't settled.", "check_against_measurements": "In HSE06, eleven vertical levels in amorphous oxides were 0.9 eV from measured absorption, photoemission and detrapping energies (root mean square), which misses our bar of 0.6, though an absorption also has the attraction that these leave out. The error in a change was 1.2 eV, against 2.1 for predicting none. HSE06's thermodynamic levels in two silicate glasses failed against redox potentials in melts: under 80% of pairs were in order, and changes were worse than predicting none. A melt compensates each charge and these cells don't, and the errors follow the defect's charge, by about 1 eV for each unit.", "definitions": "A level is the Fermi level at which two relaxed charges are equal in energy, whatever barrier lies between them. A vertical level keeps the atoms of its first charge, and has no attraction between electron and hole. Each method's edges are its own highest filled and lowest empty levels of the same cell with nothing added. They can be tail states, and they and the film's own traps can lie on the miscoordinated atoms that a fast quench leaves. U is the level at which a charge gains an electron less that at which it loses one. It is given only at sites where every carrier is on or beside the defect, and the spin on the Al changes in both steps with no bond between anions made or broken, so its mean needn't be the difference of the mean levels. A carrier counts as spread if under about half of it lies in a sphere of 15 atoms' volume. So small a cell can't hold a shallow, hydrogen-like state. A state with no unpaired electron is spin-restricted. Each method has its own state of each charge, which is the lowest that it found, except that one with a spread carrier has to be 0.7 eV lower to count, and one with a carrier trapped elsewhere 0.5 eV. Charges that weren't tried can be lower, as the film itself can trap further carriers. A bond is any contact within 0.45 Å of the covalent radii's sum that no third atom bridges at over 80°. Formation energies have the Fermi level at the method's own valence edge, and exchange atoms with fcc Al and tetragonal In. They leave out what the glass itself gained, where undoing the defect shows a gain. If the Al held all the change, its formal valence would be the charge plus 3. An atom's spin or share is that in its Voronoi cell.", "charges_tried": ["+1", "0", "−1"], "site": "4 of 6", "place_angstrom": [9.12, 5.59, 3.28], "bonds_of_the_In_that_was_there_in_r2scan": "O at 2.03, O at 2.12, O at 2.12, O at 2.13, O at 2.24, O at 2.45 Å", "the_host_cells_atoms_by_number_of_bonds_in_r2scan": {"Ga": {"4": 9, "5": 5, "6": 1}, "In": {"5": 5, "6": 10}, "O": {"3": 24, "4": 36}, "Zn": {"4": 11, "5": 4}}, "structure_before_relaxing_made_from_the_r2scan_host": {"lattice_angstrom": [[10.903, -0.011, -0.027], [-0.012, 10.698, -0.102], [-0.027, -0.1, 10.955]], "positions_angstrom": {"Ga1": [5.69, 5.49, 4.15], "Ga2": [9.83, 1.01, 4.79], "Ga3": [9.52, 4.23, 11.1], "Ga4": [4.11, -0.54, 3.29], "Ga5": [3.78, 9.61, 0.17], "Ga6": [2.34, 6.7, 9.95], "Ga7": [9.78, 8.36, 5.24], "Ga8": [8.16, 7.44, -0.08], "Ga9": [10.02, 4.22, 5.88], "Ga10": [1.46, 1.82, 6.13], "Ga11": [1.55, 4.39, 7.52], "Ga12": [-0.01, 6.71, 0.47], "Ga13": [7.14, 2.9, 5.71], "Ga14": [5.01, 8.21, 5.47], "Ga15": [5.27, 1.11, 8.09], "In16": [8.59, 1.51, 8.51], "In17": [2.72, 9.09, 8.07], "In18": [6.26, 4.55, 12.26], "In19": [7.21, 10.22, 10.59], "In20": [3.75, 6.66, 1.92], "In21": [1.58, 0.93, 1.96], "In22": [7.14, 10.53, 5.3], "In23": [9.68, 1.56, 0.81], "In24": [7.26, 4.57, 8.95], "In25": [11.16, 9.44, 10.3], "In26": [0.88, 8.36, 2.6], "In27": [4.13, 5.8, 7.1], "In28": [4.2, 4.17, -1.23], "In29": [3.87, 2.98, 3.33], "O30": [9.85, 7.59, 10.16], "O31": [3.21, 2.49, 10.66], "O32": [10.76, 5.06, 7.33], "O33": [8.02, 0.63, 1.49], "O34": [9.54, 3.87, 1.92], "O35": [7.96, 1.67, 4.49], "O36": [6.08, 3.6, 10.45], "O37": [9.01, 0.54, 6.68], "O38": [3.69, 0.23, 8.37], "O39": [5.23, 7.38, 3.78], "O40": [9.3, 10.7, 9.89], "O41": [10.69, 9.85, 1.39], "O42": [1.63, 2.57, 7.81], "O43": [3.7, 7.79, 6.78], "O44": [4.45, 4.93, 2.85], "O45": [3.91, 9.66, 4.97], "O46": [2.21, 10.51, 0.02], "O47": [7.72, 8.63, 1.25], "O48": [5.56, 3.63, 4.93], "O49": [2.52, 4.99, 6.0], "O50": [9.61, 8.48, 7.1], "O51": [2.04, 9.99, 3.12], "O52": [8.32, 4.37, 5.25], "O53": [5.74, 2.71, 2.07], "O54": [2.07, 6.73, 3.03], "O55": [0.3, 5.04, -0.19], "O56": [-0.04, 4.95, 4.36], "O57": [3.71, 8.11, 9.82], "O58": [3.05, 5.4, 11.16], "O59": [10.59, 1.43, 3.07], "O60": [8.25, 6.23, 7.98], "O61": [0.65, 8.06, 4.85], "O62": [8.11, 5.48, 10.88], "O63": [6.79, 0.59, 8.94], "O64": [1.24, 7.59, 8.7], "O65": [5.65, 6.68, 0.85], "O66": [0.68, 2.01, 0.3], "O67": [3.73, 1.06, 2.41], "O68": [1.96, 3.17, 2.44], "O69": [5.79, 6.15, 5.9], "O70": [6.55, 8.85, 6.33], "O71": [7.79, 3.18, 7.49], "O72": [5.41, 5.67, 8.77], "O73": [10.7, 2.55, 5.58], "O74": [2.7, 5.26, 8.66], "O75": [1.02, 10.36, 8.58], "O76": [4.71, 2.93, 8.02], "O77": [8.9, 2.84, 10.13], "O78": [7.13, 5.43, 2.98], "O79": [0.73, 0.15, 5.84], "O80": [7.06, 8.27, 9.62], "O81": [9.15, 9.87, 4.26], "O82": [2.93, 2.13, 5.09], "O83": [6.08, 10.27, 3.39], "O84": [8.66, 7.05, 4.75], "O85": [10.09, 7.01, 2.05], "O86": [5.94, 1.32, 6.31], "O87": [4.17, 8.82, 1.79], "O88": [1.47, 7.77, 0.44], "O89": [5.23, 10.69, 0.02], "Zn90": [7.69, 8.19, 7.76], "Zn91": [10.29, 6.86, 8.16], "Zn92": [1.55, 6.1, 4.72], "Zn93": [0.2, 3.35, 3.21], "Zn94": [1.78, 3.77, 0.58], "Zn95": [10.51, 10.23, 7.29], "Zn96": [5.43, 7.18, 9.97], "Zn97": [4.33, 2.7, 6.2], "Zn98": [8.96, 9.74, 2.29], "Zn99": [1.98, 9.57, 5.04], "Zn100": [7.74, 6.07, 6.13], "Zn101": [6.83, 1.35, 2.84], "Zn102": [2.18, 1.23, 9.48], "Zn103": [4.72, 1.74, 0.7], "Zn104": [6.16, 8.3, 2.34], "Al105": [9.12, 5.59, 3.28]}}, "gap_in_hse06_ev": 2.78, "gap_in_r2scan_ev": 1.63, "levels": [{"charges": "+1/0", "above_valence_edge_in_hse06_ev": 0.22, "below_conduction_edge_in_hse06_ev": 2.57, "above_valence_edge_in_r2scan_ev": -0.01, "notes_on_hse06": ["Here the spin changes on the atoms beside the Al, and hardly on the Al itself."]}, {"charges": "0/−1", "above_valence_edge_in_hse06_ev": null, "below_conduction_edge_in_hse06_ev": null, "notes_on_hse06": ["Here there is no value, as a carrier is spread over the cell at charge −1."]}], "vertical_levels": [{"from_charge": "+1", "to_charge": "0", "above_valence_edge_in_hse06_ev": 1.38, "below_conduction_edge_in_hse06_ev": 1.4}], "states_in_hse06": [{"charge": "+1", "unpaired_electrons": 1, "carriers": "on or beside the defect", "lowest_of_the_charges_tried_at_fermi_levels": "below 0.22 eV", "formation_energy_in_r2scan_ev": -3.5, "correction_included_in_hse06_ev": -0.03, "bonds_of_the_added_Al": "O at 1.82, O at 1.84, O at 1.85, O at 1.89, O at 1.98 Å", "atoms_with_most_spin": [{"atom": "O78", "spin": 0.76, "from_the_added_atom_angstrom": 2.0, "bonds": "Al at 1.98, Ga at 2.02, In at 2.19 Å"}, {"atom": "O34", "spin": 0.11, "from_the_added_atom_angstrom": 1.9, "bonds": "Ga at 1.85, Al at 1.89, Zn at 2.10 Å"}], "other_minima": [{"uncorrected_energy_over_this_in_hse06_ev": -0.49, "unpaired_electrons": 1, "carriers": "some trapped elsewhere in the film"}, {"uncorrected_energy_over_this_in_hse06_ev": -0.27, "unpaired_electrons": 1, "carriers": "some trapped elsewhere in the film"}, {"uncorrected_energy_over_this_in_hse06_ev": 0.33, "unpaired_electrons": 1}], "unpaired_electrons_tried_in_either_method": [1], "starts": {"HSE06": 4, "r²SCAN": 14}, "largest_force_ev_per_angstrom": 0.041, "relaxed_positions_of_atoms_that_moved_over_0.15_angstrom": {"Ga3": [9.41, 4.13, 11.28], "In23": [9.79, 1.26, 0.71], "In25": [11.2, 9.29, 10.25], "O34": [9.39, 4.24, 2.18], "O39": [5.37, 7.33, 3.78], "O55": [0.21, 4.94, -0.02], "O56": [-0.18, 5.11, 4.29], "O73": [10.74, 2.65, 5.39], "O77": [8.92, 2.68, 10.35], "O78": [7.36, 5.45, 3.04], "O84": [8.76, 6.93, 4.61], "Al105": [9.29, 5.76, 3.29]}}, {"charge": "0", "unpaired_electrons": 0, "lowest_of_the_charges_tried_at_fermi_levels": "above 0.22 eV", "formation_energy_in_r2scan_ev": -3.51, "bonds_of_the_added_Al": "O at 1.85, O at 1.86, O at 1.88, O at 1.91, O at 1.93 Å", "other_minima": [{"uncorrected_energy_over_this_in_hse06_ev": 0.12, "unpaired_electrons": 0}], "unpaired_electrons_tried_in_either_method": [0], "starts": {"HSE06": 3, "r²SCAN": 7}, "largest_force_ev_per_angstrom": 0.011, "relaxed_positions_of_atoms_that_moved_over_0.15_angstrom": {"Ga3": [9.48, 4.14, 11.22], "In23": [9.78, 1.29, 0.73], "O34": [9.5, 4.2, 2.08], "O56": [-0.23, 5.1, 4.26], "O73": [10.75, 2.64, 5.42], "O77": [8.94, 2.69, 10.3], "O78": [7.35, 5.46, 3.01], "O84": [8.76, 6.92, 4.62]}}, {"charge": "−1", "unpaired_electrons": 1, "carriers": "some spread over the cell", "bonds_of_the_added_Al": "O at 1.85, O at 1.86, O at 1.88, O at 1.91, O at 1.93 Å", "atoms_with_most_spin": [{"atom": "In17", "spin": 0.06, "from_the_added_atom_angstrom": 7.4, "bonds": "O at 2.07, O at 2.08, O at 2.18, O at 2.24, O at 2.24 Å"}], "unpaired_electrons_tried_in_either_method": [1], "starts": {"HSE06": 2, "r²SCAN": 10}, "largest_force_ev_per_angstrom": 0.021, "relaxed_positions_of_atoms_that_moved_over_0.15_angstrom": {"Ga3": [9.48, 4.14, 11.23], "Ga12": [-0.11, 6.63, 0.57], "In23": [9.78, 1.29, 0.73], "O34": [9.5, 4.2, 2.1], "O56": [-0.22, 5.1, 4.26], "O73": [10.76, 2.64, 5.42], "O77": [8.93, 2.69, 10.31], "O78": [7.35, 5.46, 3.0], "O84": [8.76, 6.92, 4.62], "O85": [10.02, 6.94, 2.16]}}]}